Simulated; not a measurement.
{"formula": "Sc3CuS", "space_group": "Cmcm", "property": "surface energy and work function", "of": {"face": "(0 0 1)", "termination": "half a plane of ScCu, with Sc at 1.67 Å beneath it as cut"}, "method": {"name": "r²SCAN on a slab", "program": "dft", "known_error": "In our r²SCAN tests on four faces of Fe and Ni, work functions were 0.25 to 1.0 eV too low, and Fe's mean surface energy matched measurement; other magnets' are untested."}, "notes": ["The slab was started in the crystal's magnetic order, and no other was tried at the face.", "The surface stress is rough: in our test on one face of a metal, it went from 0.8 to 1.9 N/m with the mesh and the thickness.", "The cut leaves half of one plane on each side, and a face that ends in a whole plane can have very different values.", "The cut breaks 29.0 Sc–Sc (3.34 to 3.64 Å), 14.5 Sc–Cu (2.73 to 3.26 Å) and 4.8 Sc–S (2.52 Å) bonds per nm², for the two new faces together.", "The slab is bare and stoichiometric. A learned potential (PET-OMat) chose its cut and starting positions, from which r²SCAN relaxed it. A reconstruction may have been missed, and no other thickness was tried."], "caution": "The crystal's structure or ground state is in some doubt; see the notes after the results.", "values": {"surface_energy_J_per_m2": 1.46, "work_function_eV": 3.54, "tensile_surface_stress_averaged_over_directions_N_per_m": 0.0, "outer_atoms_move_out_from_slab_middle_A": {"Sc": -0.09, "Cu": -0.44}}, "structure": {"cell": {"a": 3.556, "b": 11.637, "c": 9.402}, "sites": [["Sc", "4c", 0, 0.0771, 0.25], ["Sc", "8f", 0, 0.3546, 0.0723], ["Cu", "4c", 0, 0.7486, 0.25], ["S", "4a", 0, 0, 0]], "relaxed_in": "r²SCAN", "starting_structure": "a calculated one from the Open Quantum Materials Database", "slab": {"atoms": 40, "thickness_A": 18.8, "surface_cell": {"a": 3.56, "b": 11.64, "gamma": 90.0}}}, "ground_state": {"method": "r²SCAN", "program": "dft", "energy_above_hull_meV_per_atom": 33, "magnetic_order": "antiferromagnetic", "kind_of_order_is_decided_in_this_method": false}, "notes_on_the_results": {"notes": ["Another cut of this face gives 1.34 J/m², as the mean of its two sides.", "Another cut of this face gives 1.41 J/m², as the mean of its two sides.", "The remaining notes are on the crystal's structure and ground state.", "The magnetic order is undecided, since the lowest states are too close to rank with confidence. Only some starts reach its moments, and DFT often gives such a metal moments that the real one lacks, so this one's may not be real."]}, "run_times": {"this_property": ["The learned potential PET-OMat, first guess at the structure, which DFT may not use (10 atoms): 9 s on 4 vCPUs (AMD EPYC).", "The learned potential PET-OMat, screening and relaxations of candidate slabs, 3 runs (at most 96 atoms): from 30 s (1 face) to 4.3 min (14 faces) on 16 vCPUs, summing to 5.4 min.", "r²SCAN relaxation in a fixed cell, 6 runs (spin-polarised, cell with vacuum, 5 steps): from 3.9 min (20 atoms, 66 k-points) to 15 min (40 atoms, 44 k-points) on 16 vCPUs, summing to 46 min.", "r²SCAN single point, 9 runs (spin-polarised): from 70 s (10 atoms, 1,050 k-points) to 12 min (40 atoms, 80 k-points, cell with vacuum) on 16 vCPUs, summing to 46 min.", "Together these used 26 vCPU-hours.", "These runs were for 5 cuts of its faces together."]}}